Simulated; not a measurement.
{"formula": "La8Au2C", "space_group": "C2/m", "property": "a calculation that gave no result", "of": {"calculation": "the analysis of the shells"}, "method": {"name": "the analysis of the shells, for the crystal as relaxed in r²SCAN", "program": "dft"}, "notes": ["The remaining notes are on the crystal's structure and ground state.", "r²SCAN can give a metal moments that are too large, or that the real one lacks, and can choose the wrong order."], "structure": {"cell": {"a": 19.222, "b": 3.954, "c": 9.366, "beta": 94.43}, "sites": [["La", "4i", 0.0924, 0, 0.528], ["La", "4i", 0.1346, 0, 0.9863], ["La", "4i", 0.2824, 0, 0.6651], ["La", "4i", 0.4835, 0, 0.8072], ["Au", "4i", 0.3329, 0, 0.2588], ["C", "2a", 0, 0, 0]], "relaxed_in": "r²SCAN", "starting_structure": "a calculated one from the Alexandria database"}, "ground_state": {"method": "r²SCAN", "program": "dft", "energy_above_hull_meV_per_atom": 42, "magnetic_order": "antiferromagnetic"}, "notes_on_the_results": {"notes": ["The DFT code has no result, since this run didn't finish."]}, "run_times": {"this_calculation": ["r²SCAN single point with density of states, 2 runs (22 atoms, 9×9×9 k-mesh, 17×17×17 k-mesh for the density of states, spin-polarised): 50 to 81 min each on 32 vCPUs (AMD EPYC).", "r²SCAN single point with density of states, out of memory (22 atoms, 14×14×14 k-mesh, 17×17×17 k-mesh for the density of states, spin-polarised): 25 s on 16 vCPUs (AMD EPYC).", "Together these used 70 vCPU-hours."]}}